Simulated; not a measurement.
{"formula": "Co2RhPt", "space_group": "P4/mmm", "property": "surface energy and work function", "of": {"face": "(1 1 1)", "termination": "Co2RhPt, with Co2RhPt at 2.16 Å beneath it as cut"}, "method": {"name": "r²SCAN on a slab", "program": "dft", "known_error": "In our r²SCAN tests on four faces of Fe and Ni, work functions were 0.25 to 1.0 eV too low, and Fe's mean surface energy matched measurement; other magnets' are untested."}, "notes": ["The slab was started in the crystal's magnetic order, and no other was tried at the face.", "The surface stress is rough: in our test on one face of a metal, it went from 0.8 to 1.9 N/m with the mesh and the thickness.", "The moments are sizes, for each element's outermost atoms, however deep those lie. Each is within a sphere whose radius is about 0.4 of its atom's shortest bond, so a change in that bond at the face changes the value by that alone.", "The cut breaks 16.5 Co–Pt (2.63 Å), 16.5 Co–Rh (2.63 Å), 8.3 Co–Co (2.67 Å) and 8.3 Rh–Pt (2.67 Å) bonds per nm², for the two new faces together.", "The slab is bare and stoichiometric. A learned potential (PET-OMat) chose its cut and starting positions, from which r²SCAN relaxed it. A reconstruction may have been missed, and no other thickness was tried.", "The values leave out spin–orbit coupling.", "The remaining notes are on the crystal's structure and ground state.", "r²SCAN puts the magnetic metals Cr, Fe and Co too low in energy beside many of their compounds, so one that has been made can seem unstable, most of all where that element is among its competing phases.", "The magnetic orders were compared without spin–orbit coupling, which is strong on Rh, and can change which is lowest.", "r²SCAN can give a metal moments that are too large, or that the real one lacks, and can choose the wrong order."], "structure": {"cell": {"a": 3.779, "c": 3.654}, "sites": [["Co", "2e", 0, 0.5, 0.5], ["Rh", "1a", 0, 0, 0], ["Pt", "1c", 0.5, 0.5, 0]], "relaxed_in": "r²SCAN", "starting_structure": "a calculated one from the Alexandria database", "slab": {"atoms": 20, "thickness_A": 10.8, "surface_cell": {"a": 5.26, "b": 5.26, "gamma": 61.1}}}, "values": {"surface_energy_J_per_m2": 1.94, "work_function_eV": 4.98, "tensile_surface_stress_averaged_over_directions_N_per_m": 2.3, "outer_atoms_move_out_from_slab_middle_A": {"Co": -0.12, "Rh": -0.05, "Pt": 0.04}, "moment_within_spheres_of_topmost_atoms_μB": {"Co": 2.22, "Rh": 0.96, "Pt": 0.37}, "their_moment_within_spheres_in_the_crystal_μB": {"Co": 2.22, "Rh": 0.95, "Pt": 0.34}}, "ground_state": {"method": "r²SCAN", "program": "dft", "energy_above_hull_meV_per_atom": 20, "magnetic_order": "ferromagnetic"}, "run_times": {"this_property": ["The learned potential PET-OMat, first guess at the structure, which DFT may not use (4 atoms): 10 s on 4 vCPUs (AMD EPYC).", "The learned potential PET-OMat, screening and relaxations of candidate slabs, 3 runs (at most 96 atoms): from 23 s (1 face) to 1.9 min (13 faces) on 16 vCPUs (AMD EPYC), summing to 2.7 min.", "r²SCAN relaxation in a fixed cell, 3 runs (spin-polarised, cell with vacuum): from 27 s (20 atoms, 49 k-points, 5 steps) to 47 s (12 atoms, 100 k-points, 7 steps) on 16 vCPUs (AMD EPYC), summing to 1.8 min.", "r²SCAN single point, 3 runs (spin-polarised, cell with vacuum): from 35 s to 74 s (both of those: 12 atoms, 225 k-points) on 16 vCPUs, summing to 2.5 min.", "r²SCAN single point, 3 runs (4 atoms, spin-polarised): from 51 s (4,050 k-points) to 1.9 min (3,751 k-points) on 4 vCPUs (Intel Xeon), summing to 4.1 min.", "Together these used 2.1 vCPU-hours.", "These runs were for 3 cuts of its faces together."]}}